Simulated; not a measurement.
{"fragment": "Mo((CH3)3CN)2(N(CH3)2)2", "formula": "MoC12H30N4", "face": "Mo(321)", "about": "Part of a network of reactions for the thermal atomic layer deposition of Mo on itself. The slab was cut from the crystal at rev-vdW-DF2's lattice (a = 3.149 Å), and is 8.2 Å thick, with its lowest 45% of atoms held. It has narrow (110) terraces, between close-packed steps. In rev-vdW-DF2's tests of this slab with Cl, CO and an adatom, a finer k-mesh than the energies' moved an energy of adsorption by up to 0.02 eV (0.9%), a wider cell (where the site was the same) by 0.010 eV (0.5%), and more held layers by 0.007 eV (0.4%), where the percentages are of those energies' mean size.", "method": "Plane-wave PAW DFT. rev-vdW-DF2 made the structures and vibrations, from starts that learned potentials proposed, and r²SCAN+rVV10, optB88-vdW and RPBE are single points on those structures. optB88-vdW is close kin to rev-vdW-DF2, so their agreement shows little, and RPBE has no dispersion, so it binds large fragments too weakly. A star marks what is adsorbed. Each fragment is alone in its cell on a clean face, where a film that grows is crowded and rough. Energies are electronic, with no zero-point energy unless they say so. The slab is Mo99, with its lowest 45 atoms held, in a cell of 1.67 nm² by 27.5 Å, with a dipole correction. Its k-mesh is 2×2 shifted for structures and 2×2 shifted for energies, which are extrapolated from a Gaussian smearing of 0.2 eV. Each energy had a search for lower electronic states. rev-vdW-DF2's also tested for a magnet, and the other methods have spin only where it found one. Free molecules and solids were relaxed in rev-vdW-DF2 too, in cells and meshes of their own, and each method has one cutoff for them and the slab. Atoms count as bonded within 1.22 times the sum of their covalent radii plus 0.1 Å, and hollows of different stacking aren't told apart. Wavenumbers are with the slab held still, so by the reduced mass the stretch of a bond to one of its atoms is too low, by up to about half where that atom is much the lighter.", "search": "The learned potential PET-MAD relaxed 112 starts, which were made by bringing the free molecule down onto the face, and as that could put its centre on the slab, 72 more that were docked. It then tried 96 changes to the lowest. Another learned potential relaxed 144 more starts. DFT relaxed 7 of the proposed structures. Its state came from none of those searches' starts, but from a second search or a saddle's descent.", "known_errors": ["Against 9 binding energies of H, O and small molecules on Ru, Rh and Ir, derived from measurements, the mean absolute error was 0.33 eV (29% of the mean size) in rev-vdW-DF2, 0.49 (43%) in r²SCAN+rVV10, 0.33 (29%) in optB88-vdW and 0.29 (25%) in RPBE. In rev-vdW-DF2, all of them were too strong. RPBE's error is mostly that of NH₃ and two alkanes, which it binds too weakly or not at all. In rev-vdW-DF2, 7 differences between them of over 0.2 eV (0.61 on average) were 25% off, and 100% had the right sign. So rev-vdW-DF2 missed our pass mark (0.2 eV and 25%, with differences under 50% off and 85% right in sign). Trends between faces are barely tested. No measured case had a halogen, a precursor or a large ligand, or was on Mo or a compound.", "In all 26 whole reactions that were checked against tabulated enthalpies (of metal halides, carbonyls and RuO₄), all four methods put the way from the gaseous precursor to the film too far uphill, by a mean 1.6 to 1.9 eV a molecule (47% to 57% of the mean size). Their spread doesn't show this error, and how it's shared among the steps is unknown.", "A random 75 early fragments were searched again, about three times as hard and from another seed. In rev-vdW-DF2 that found a state over 0.1 eV lower (3% of a mean formation energy) in 6 of them, by at most 0.8 eV. The larger ones among them had had about 50 to 65 starts on PET-MAD, where later ones have 112."], "first_starts_that_became_something_else_on_PET-MAD": {"Mo((CH3)3CN)2(N(CH3)2)* + N(CH3)2*": 8}, "adsorption_energy_eV": {"reaction": "Mo((CH3)3CN)2(N(CH3)2)2(g) → Mo((CH3)3CN)2(N(CH3)2)2*", "rev-vdW-DF2": -4.97, "r²SCAN+rVV10": -5.71, "optB88-vdW": -4.96, "RPBE": -0.73, "range": "4.98 eV, 122% of their mean size (0.75 eV without RPBE)", "signs": "agree"}, "formation_energy_eV": {"reaction": "Mo(solid) + 12 CH4(g) + 4 NH3(g) → Mo((CH3)3CN)2(N(CH3)2)2* + 15 H2(g)", "rev-vdW-DF2": 5.55, "r²SCAN+rVV10": 6.29, "optB88-vdW": 5.16, "RPBE": 12.26, "range": "7.10 eV, 97% of their mean size (1.13 eV without RPBE)", "signs": "agree"}, "desorption": {"about": "Whole, by detailed balance with an ideal gas, assuming that every collision sticks with no barrier, on 15 sites a nm². It may react sooner. The adsorbate's atoms vibrate harmonically on a rigid slab, with imaginary modes and those under 50 cm⁻¹ raised to that, which understates the entropy of what is loosely bound.", "°C": [200, 300, 400], "rev-vdW-DF2_zero_point_change_on_adsorbing_eV": -0.02, "free_energy_of_adsorption_at_10_Pa_eV": {"rev-vdW-DF2": [-3.05, -2.63, -2.22], "r²SCAN+rVV10": [-3.78, -3.36, -2.95], "optB88-vdW": [-3.04, -2.62, -2.21]}, "log10_rate_constant_per_s": {"rev-vdW-DF2": [-28.8, -19.5, -13.0], "r²SCAN+rVV10": [-36.6, -26.0, -18.5], "optB88-vdW": [-28.7, -19.4, -12.9], "range": [7.9, 6.6, 5.6]}, "unbound_at_this_structure_or_too_weakly_bound_for_a_rate_in": ["RPBE"]}, "in_rev-vdW-DF2": {"bonded": "Mo to 5 Mo; N to 1 Mo (×4); C to 1 Mo; H to 1 Mo", "bonds_to_the_slab_Å": {"Mo1–Mo(s)": [2.81, 2.89, 2.93, 2.97, 3.14], "N15–Mo(s)": [2.0], "N29–Mo(s)": [1.94], "N34–Mo(s)": [2.2], "N43–Mo(s)": [2.14], "C44–Mo(s)": [2.67], "H47–Mo(s)": [2.14]}, "own_bonds_Å": {"C2–C6": 1.55, "C6–C7": 1.54, "C6–C11": 1.54, "Mo1–N15": 2.03, "C6–N15": 1.5, "C16–C20": 1.55, "C20–C21": 1.55, "C20–C25": 1.54, "Mo1–N29": 2.12, "C20–N29": 1.49, "Mo1–N34": 2.27, "C30–N34": 1.46, "N34–C35": 1.45, "Mo1–N43": 2.29, "C39–N43": 1.48, "N43–C44": 1.46}, "bader_charge_e": -1.64, "bader_charges_e": {"Mo1": 1.19, "C2": -0.0, "C6": 0.34, "C7": 0.02, "C11": 0.0, "N15": -1.12, "C16": -0.02, "C20": 0.35, "C21": 0.01, "C25": 0.02, "N29": -1.14, "C30": 0.3, "N34": -1.09, "C35": 0.28, "C39": 0.29, "N43": -1.1, "C44": 0.26}, "work_function_eV": {"clean": 4.46, "with_it": 3.35}, "d_band_centre_of_the_bonded_atoms_when_clean_eV": -0.18, "largest_move_of_a_slab_atom_Å": 0.39, "wavenumbers_cm-1": "59 69 76 93 100 102 121 133 145 151 159 163 174 179 186 192 200 202 225 230 243 248 252 256 259 265 272 292 299 305 318 335 356 364 373 406 423 424 438 444 457 483 487 488 507 516 527 552 556 760 765 869 875 877 881 886 905 912 917 927 932 982 987 997 998 1003 1004 1034 1036 1076 1093 1120 1125 1127 1134 1157 1161 1178 1181 1184 1188 1291 1307 1309 1324 1328 1337 1356 1358 1360 1382 1385 1396 1399 1406 1419 1423 1424 1425 1428 1429 1431 1434 1436 1445 1446 1459 1460 1476 1480 1501 2512 2527 2696 2738 2768 2827 2849 2868 2873 2885 2926 2931 2932 2943 2945 2959 2963 2968 2978 2995 3000 3006 3031 3032 3040 3050 3051 3091 3100 3108", "poses_and_their_eV_above_it_on_the_structures_mesh": [["Mo to 5 Mo; N to 1 Mo (×4); C to 1 Mo; H to 1 Mo", 0.0], ["Mo to 5 Mo; N to 1 Mo (×4)", 0.22], ["Mo to 3 Mo; N to 2 Mo (×2); N to 1 Mo", 0.35], ["Mo to 4 Mo; N to 2 Mo; N to 1 Mo (×2)", 0.55]], "structure_Å": "Mo1 0.00 0.00 1.31; C2 -0.40 3.85 3.13; H3 0.02 4.58 3.84; H4 -0.64 4.42 2.20; H5 -1.34 3.48 3.56; C6 0.64 2.75 2.84; C7 0.64 1.81 4.05; H8 1.41 1.02 3.97; H9 0.83 2.37 4.98; H10 -0.34 1.32 4.15; C11 1.98 3.52 2.74; H12 2.82 2.91 2.40; H13 1.88 4.35 2.01; H14 2.24 3.96 3.71; N15 0.36 1.98 1.58; C16 -2.20 -3.53 2.86; H17 -3.00 -2.97 2.37; H18 -1.91 -4.41 2.25; H19 -2.61 -3.95 3.79; C20 -0.92 -2.69 3.16; C21 0.10 -3.75 3.64; H22 0.94 -3.31 4.18; H23 -0.40 -4.45 4.33; H24 0.48 -4.34 2.79; C25 -1.16 -1.71 4.31; H26 -1.46 -2.25 5.22; H27 -0.23 -1.16 4.53; H28 -1.94 -0.97 4.08; N29 -0.48 -1.97 1.93; C30 -2.62 1.51 2.37; H31 -2.53 1.21 3.44; H32 -2.02 2.40 2.19; H33 -3.70 1.77 2.22; N34 -2.22 0.44 1.46; C35 -3.20 -0.62 1.67; H36 -3.32 -0.89 2.74; H37 -4.24 -0.27 1.40; H38 -2.93 -1.52 1.10; C39 2.38 -1.53 2.98; H40 1.85 -2.44 2.69; H41 3.45 -1.77 3.05; H42 2.03 -1.22 3.99; N43 2.14 -0.48 1.98; C44 3.19 0.51 2.16; H45 3.22 0.96 3.17; H46 3.11 1.33 1.42; H47 4.22 0.02 2.12; Mo(s) -0.24 -0.55 -1.43; Mo(s) 0.17 2.40 -0.36; Mo(s) -2.21 1.07 -0.65; Mo(s) 2.34 -1.29 0.02; Mo(s) -0.09 -2.65 0.14; Mo(s) 4.76 0.08 0.04"}, "doubts": ["Some of these results are doubtful; see the notes after them."], "notes_on_the_results": {"doubts": ["In DFT 3 of its 7 starts didn't stay whole, and the lowest of those became Mo((CH3)3CN)2(N(CH3)2)* + N(CH3)2*, so this minimum may be a high and short-lived one, whose energy is no guide to how strongly the face binds it."]}, "run_times": ["a search for a fragment's poses with the learned potential PET-MAD (146 atoms): 4,624 s on 16 vCPUs (Intel Xeon).", "relaxations with a learned potential, and not DFT (146 atoms): 93 s on one shared H100.", "rev-vdW-DF2 relaxation of a slab, 8 runs (99 to 146 atoms): 82 to 2,345 s each on 16 vCPUs (AMD EPYC, AMD EPYC 9755, Intel Xeon).", "rev-vdW-DF2 single point on a slab, with a search for lower electronic states, 3 runs (99 to 146 atoms): 55 to 1,546 s each on 16 vCPUs (AMD EPYC, AMD EPYC 9755).", "r²SCAN+rVV10 single point on a slab, with a search for lower electronic states, 2 runs (99 to 146 atoms): 239 to 927 s each on 16 vCPUs (AMD EPYC, AMD EPYC 9755).", "optB88-vdW single point on a slab, with a search for lower electronic states, 2 runs (99 to 146 atoms): 105 to 121 s each on 16 vCPUs (AMD EPYC, Intel Xeon 6975P-C).", "RPBE single point on a slab, with a search for lower electronic states, 2 runs (99 to 146 atoms): 40 to 139 s each on 16 vCPUs (AMD EPYC, AMD EPYC 9755).", "rev-vdW-DF2 force constants of an adsorbate by finite differences in the DFT code, 8 runs (146 atoms): 1,899 to 4,898 s each on 16 vCPUs (AMD EPYC 9755, Intel Xeon 6975P-C, Intel Xeon Platinum 8259CL)."]}